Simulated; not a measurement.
{"reaction": "TeF2 + H2O → TeF(OH) + HF", "what": "Exchange of F in tellurium difluoride with H2O, in the gas", "ligands": {"OH": "hydroxo"}, "about": "Each species is calculated as one uncharged molecule in vacuum, in its lowest form found, whatever its form in a real solid, liquid or vapour. Molecules are chosen to fill series, and some have never been made.", "series": ["Exchange of F in MF2 with H2O, in the gas", "Exchange of X in TeX2 with H2O, in the gas"], "method": {"program": "The DFT code, in Gaussian basis sets, with all electrons and scalar relativity (X2C).", "structures": "Shapes, conformers and spins were searched with the learned potential OrbMol-v2. The lowest few of each spin were then relaxed in PBE0-D3(BJ), which also gave the harmonic vibrations. That used x2c-TZVPPall on C and H, and the energies' basis on other atoms.", "energies": "Single points on those structures, each with a search for lower electronic states, in x2c-TZVPPall (quadruple zeta from K on) with added diffuse functions, and with no counterpoise correction. Open shells are unrestricted, and so is a singlet where that lowers it. Each species has the spin that is lowest in ωB97M-V, which is the main method. ωB97M(2) is a double hybrid.", "CCSD(T)": "On restricted Hartree–Fock orbitals, in x2c-TZVPPall, plus MP2's change on going to x2c-QZVPPall with added diffuse functions. Hf to Hg instead have cc-pwCVTZ-PP and cc-pwCVQZ-PP, with core potentials. The valence is correlated, with any shells just under it, and the rest is frozen. It isn't extrapolated to a complete basis.", "thermal_terms": "An ideal gas at 1 bar, of rigid rotors with PBE0-D3(BJ)'s unscaled harmonic vibrations. The entropy of modes under about 100 cm⁻¹ is damped by Grimme's formula. Only one conformer counts, so entropies and free energies of floppy molecules are rough. All the methods share these terms, and the spin–orbit shift.", "charges_and_bond_orders": "Intrinsic charges and spin populations come from the DFT code's own form of intrinsic atomic orbitals, and bond orders are Wiberg–Mayer indices in similar orbitals.", "spin_orbit_coupling": "Its shift is that of self-consistent two-component PBE0, in a triple-zeta basis with spin–orbit core potentials on heavy atoms. A light degenerate radical has its first-order lowering instead, and a free F, Cl or Br atom has its hydride's shift plus that lowering (an atom's from the DFT code's built-in PBE atom)."}, "check_against_measurements": "This reaction counts as unchecked, as the check had too few cases like it. On 30 measured exchange enthalpies (nearly all the mean, per ligand, of replacing all of a centre's halides, methyls or hydrides with HF or water), ωB97M-V is off by a mean of 5 kJ/mol (11%), and passes the marks that were set beforehand.", "check_of_the_search": "Of 139 random reactions that were searched again, with 2.5 times the effort and other random starts, 0 of 263 species and 2 of 32 saddles came out over 4 kJ/mol lower. The largest fall in a barrier was 41 kJ/mol (13%). The reaction enthalpies moved by a mean of 0.1 kJ/mol (0.04%). That leaves out 1 whose repeat hadn't ended.", "products_less_reactants": {"enthalpy_at_298_K_kJ_per_mol": {"ωB97M-V": 6.3, "PBE0-D3(BJ)": 2.0, "r²SCAN-D4": 4.6, "ωB97M(2)": 2.8, "CCSD(T)": -1.5}, "agreement": "The 5 values leave its sign open, as at least one is within 4 kJ/mol of zero. They span 8 kJ/mol, or 123% of ωB97M-V's.", "its_parts_kJ_per_mol": {"ωB97M-V electronic energy": 5.1, "spin–orbit shift": 1.6, "PBE0-D3(BJ) zero-point energy": 0.1, "heating to 298 K": -0.5}, "PBE0-D3(BJ)_entropy_at_298_K_J_per_mol_K": 0, "ωB97M-V_Gibbs_energy_at_1_bar_kJ_per_mol": {"298 K": 6, "500 K": 6, "700 K": 5}, "D3(BJ)_dispersion's_part_of_PBE0's_value_kJ_per_mol": -1.2}, "barrier": {"path": "One step, in the reactant's spin, in which one molecule of the co-reactant binds to the centre, and passes a hydrogen to the leaving ligand's donor atom. No other mechanism was searched, and one may be faster. Any complex of the two reactants isn't calculated here. Where a Lewis acid meets a base such as NH3 or H2O, the barrier from their complex can be higher by 100 kJ/mol or more.", "search": "It's the lowest found in 16 tries with the learned potential OrbMol-v2, refined in PBE0-D3(BJ). It was followed downhill to both sides in PBE0-D3(BJ) too.", "check_against_measurements": "This kind of step is unchecked, as the check had no such case. A check on 9 measured activation energies (of β-hydride elimination from alkyls of B, Al and Ga, and of the decay of SiH4, Si2H6 and GeH4) missed its marks, as only 5 gave a saddle in PBE0. With ωB97M-V added for such saddles, 9 of the same cases give one, and ωB97M-V is off by a mean of 10 kJ/mol (6.3%), and most on Si2H6, whose saddle lies under its products. Its changes between like molecules are 83% off, and too few are clear for a verdict.", "from_the_separate_reactants_to_the_saddle_without_tunnelling": {"enthalpy_at_298_K_kJ_per_mol": {"ωB97M-V": 17.7, "PBE0-D3(BJ)": 10.0, "r²SCAN-D4": 3.5, "ωB97M(2)": 20.9, "CCSD(T)": 22.6}, "agreement": "The 5 values leave its sign open, as at least one is within 4 kJ/mol of zero. They span 19 kJ/mol, or 108% of ωB97M-V's.", "its_parts_kJ_per_mol": {"ωB97M-V electronic energy": 20.8, "spin–orbit shift": 0.1, "PBE0-D3(BJ) zero-point energy": 3.2, "heating to 298 K": -6.4}, "PBE0-D3(BJ)_entropy_at_298_K_J_per_mol_K": -149, "ωB97M-V_Gibbs_energy_at_1_bar_kJ_per_mol": {"298 K": 62, "500 K": 93, "700 K": 123}, "D3(BJ)_dispersion's_part_of_PBE0's_value_kJ_per_mol": -4.8}, "saddle_in_PBE0-D3(BJ)": {"imaginary_wavenumber_cm⁻¹": 453, "breaking": [{"bond": "O–H", "length_Å": 1.108, "order": 0.52}, {"bond": "Te–F", "length_Å": 2.227, "order": 0.3}], "forming": [{"bond": "F–H", "length_Å": 1.271, "order": 0.29}, {"bond": "Te–O", "length_Å": 2.099, "order": 0.57}], "moving_hydrogen's_intrinsic_charge_e": 0.42, "centre's_intrinsic_charge_e": 1.05, "atoms_Å": "Te 0.000 0.000 0.000; F -1.026 1.023 1.279; F 1.933 -0.213 -1.085; O 1.462 1.472 0.321; H 2.048 0.827 -0.363; H 1.793 1.434 1.224"}}, "rates": {"method": "Transition-state theory for this one path, with no tunnelling or recrossing, for a free precursor molecule in 100 Pa of the co-reactant. It's capped where the step or its reverse would outrun the collisions of hard spheres 5 Å across. Where the two bind by over about 90 kJ/mol, most of the precursor can be held as their complex, and reacts more slowly than this. It's the forward rate alone, in the high-pressure limit, so a small molecule at a reactor's pressure can be far slower, and a surface far faster. The rates aren't checked against measurements, and an error of 10 kJ/mol changes one 8-fold at 300 °C. The methods share their entropies, whose error can be tenfold too, and isn't in the spread.", "200 °C": {"log10_of_the_rate_per_s": {"ωB97M-V": 0.2, "PBE0-D3(BJ)": 1.1, "r²SCAN-D4": 1.8, "ωB97M(2)": -0.1, "CCSD(T)": -0.3}, "spread_across_methods_in_powers_of_ten": 2.1, "in_ωB97M-V": {"set_by": "the saddle", "ΔH_kJ_per_mol": 17, "log10_of_the_prefactor_of_exp(−ΔH/RT)_per_s": 2.1}}, "300 °C": {"log10_of_the_rate_per_s": {"ωB97M-V": 0.6, "PBE0-D3(BJ)": 1.3, "r²SCAN-D4": 1.9, "ωB97M(2)": 0.3, "CCSD(T)": 0.2}, "spread_across_methods_in_powers_of_ten": 1.7, "in_ωB97M-V": {"set_by": "the saddle", "ΔH_kJ_per_mol": 17, "log10_of_the_prefactor_of_exp(−ΔH/RT)_per_s": 2.2}}, "400 °C": {"log10_of_the_rate_per_s": {"ωB97M-V": 0.9, "PBE0-D3(BJ)": 1.5, "r²SCAN-D4": 2.0, "ωB97M(2)": 0.7, "CCSD(T)": 0.6}, "spread_across_methods_in_powers_of_ten": 1.5, "in_ωB97M-V": {"set_by": "the saddle", "ΔH_kJ_per_mol": 18, "log10_of_the_prefactor_of_exp(−ΔH/RT)_per_s": 2.3}}}, "species": [{"species": "TeF2", "name": "tellurium difluoride", "formula": "F2Te", "spin": "singlet", "starts_relaxed": {"by the learned potential": 8, "by DFT, until clearly higher": 3}, "in_PBE0-D3(BJ)": {"bonds_to_the_centre": [{"ligand": "F", "count": 2, "distances_Å": {"Te–F": 1.888}, "bond_order": 0.7, "relaxed_force_constant_N_per_m": 406, "ligand's_intrinsic_charge_e": -0.55}], "angles_degrees": {"F–Te–F": [94]}, "centre's_charge_e": {"intrinsic": 1.1, "Bader": 1.33}, "dipole_moment_D": 2.65, "highest_filled_level_eV": -6.72, "orbital_gap_eV": 3.94, "zero_point_energy_kJ_per_mol": 9.0, "entropy_at_298_K_J_per_mol_K": 281, "strongest_harmonic_infrared_bands_[cm⁻¹,km/mol]": [[211, 5], [638, 93], [657, 64]], "atoms_Å": "Te 0.000 0.000 0.000; F -0.461 -0.362 1.795; F 1.552 -1.076 0.032"}}, {"species": "H2O", "name": "water", "formula": "H2O", "smiles": "O", "spin": "singlet"}, {"species": "TeF(OH)", "name": "fluoro(hydroxo)tellurium", "formula": "HFOTe", "spin": "singlet", "starts_relaxed": {"by the learned potential": 24, "by DFT, until clearly higher": 3}, "in_PBE0-D3(BJ)": {"bonds_to_the_centre": [{"ligand": "F", "count": 1, "distances_Å": {"Te–F": 1.905}, "bond_order": 0.65, "relaxed_force_constant_N_per_m": 374, "ligand's_intrinsic_charge_e": -0.57}, {"ligand": "OH", "count": 1, "distances_Å": {"Te–O": 1.931}, "bond_order": 0.9, "relaxed_force_constant_N_per_m": 366, "ligand's_intrinsic_charge_e": -0.39}], "angles_degrees": {"F–Te–O": [96]}, "centre's_charge_e": {"intrinsic": 0.96, "Bader": 1.22}, "dipole_moment_D": 2.36, "highest_filled_level_eV": -6.45, "orbital_gap_eV": 4.27, "zero_point_energy_kJ_per_mol": 40.9, "entropy_at_298_K_J_per_mol_K": 296, "strongest_harmonic_infrared_bands_[cm⁻¹,km/mol]": [[461, 85], [619, 106], [660, 61], [1022, 54], [3867, 118]], "atoms_Å": "Te 0.000 0.000 0.000; F 1.119 -1.328 0.783; O -1.303 -1.224 -0.729; H -1.010 -1.534 -1.590"}}, {"species": "HF", "name": "hydrogen fluoride", "formula": "HF", "smiles": "F", "spin": "singlet"}], "run_times": ["search over shapes, conformers and spins, with the learned potential OrbMol-v2, 4 runs (2 to 4 atoms): 6 to 13 s each on 4 vCPUs (AMD EPYC).", "PBE0-D3(BJ) relaxations and vibrations, in the DFT code, 4 runs (2 to 4 atoms): 4 to 89 s each on 4 vCPUs (AMD EPYC).", "single points in four functionals, with PBE0's charges and bond orders, in the DFT code, 5 runs (2 to 6 atoms): 9 to 93 s each on 4 vCPUs (AMD EPYC).", "PBE0 single points without and with spin–orbit coupling, in the DFT code, 5 runs (2 to 6 atoms): 3 to 9 s each on 4 vCPUs (AMD EPYC).", "CCSD(T) in a triple-zeta basis, and MP2 in a quadruple-zeta one, in the DFT code, 3 runs (2 to 3 atoms): 3 to 12 s each on 4 vCPUs (AMD EPYC, Intel Xeon).", "CCSD(T) in a triple-zeta basis, and MP2 in a quadruple-zeta one, in the DFT code, 2 runs (4 to 6 atoms): 16 to 24 s each on 8 vCPUs (AMD EPYC).", "search for the saddle point, with the learned potential OrbMol-v2 (6 atoms): 69 s on 4 vCPUs (AMD EPYC).", "PBE0-D3(BJ) saddle search and vibrations, in the DFT code (6 atoms): 190 s on 4 vCPUs (AMD EPYC)."]}